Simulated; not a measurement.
{"what": "Decomposition of Zn(iPr-amd)(C2H5) in the gas", "formula": "ZnC10H22N2", "abbreviations": {"HiPr-amd": "N,N'-diisopropylacetamidine, C8H18N2", "iPr-amd": "N,N'-diisopropylacetamidinate, C8H17N2"}, "about": "The first step by which one uncharged molecule falls into two, in the gas, which competes with atomic layer deposition. Routes of several steps, chains of radicals, reactions between molecules and those on surfaces weren't searched, and any of them can be far faster. The molecule is a precursor, a co-reactant or a possible by-product of a cycle that deposits a conductor, and may never have been made. Formulas show which atoms are joined, and no multiple bonds.", "method": {"program": "The DFT code, in Gaussian basis sets, with all electrons and scalar relativity (X2C), but for the values that are marked as in plane waves.", "search": "The learned potential OrbMol-v2 searched each species' shapes, conformers and spins. It also ranked the breaking of every bond outside a ring, and the usual eliminations, in which an atom or group moves through a ring of up to six to another that then leaves. It sought the saddles of up to six with low products. DFT followed the loss of each ligand from a metal, and what the potential found likeliest of the rest. Retro-ene steps, those that break two bonds of a ring, and most within one alkyl group weren't searched.", "structures": "The lowest few forms of each low spin, and the saddles, were relaxed in PBE0-D3(BJ), which also gave the harmonic vibrations. That used x2c-TZVPPall on C and H, and the energies' basis on other atoms.", "energies": "Single points on those structures, each with a search for lower electronic states, in x2c-TZVPPall (quadruple zeta from K on) with added diffuse functions, and with no counterpoise correction. Open shells are unrestricted, and so is a singlet where that lowers it. Each species has the spin that is lowest in ωB97M-V, which is the main method, and a saddle has the molecule's. ωB97M(2) is a double hybrid, which can fail badly for a partly filled d shell.", "plane_waves": "Four functionals that are used on metals' surfaces are shown for comparison, and enter no rate. They are PAW single points on the same structures and spins, with 10 Å or more between periodic images, and cutoffs centred on 510 or 570 eV. RPBE has no dispersion, and optB88-vdW is close kin to rev-vdW-DF2, so their agreement shows little.", "thermal_terms": "An ideal gas of rigid rotors with unscaled harmonic vibrations, in one conformer. The entropy of modes under about 100 cm⁻¹ is damped by Grimme's formula. All the methods share these terms, and the spin–orbit shift.", "charges_and_bond_orders": "Intrinsic charges come from the DFT code's own form of intrinsic atomic orbitals, and bond orders are Wiberg–Mayer indices in similar orbitals.", "rates": "A channel with a saddle has transition-state theory's rate, with no tunnelling. One without is a rough ceiling, as no path was calculated: the equilibrium constant, times the rate at which its products would rejoin at every collision of hard spheres 5 Å across. That ceiling and kT/h cap every channel. A barrier to rejoining, a change of spin or the need to line up can make the real rate lower by powers of ten. Each is then slowed to 100 Pa of N2 by Lindemann and Hinshelwood's formula, with strong collisions and harmonic states. They're forward rates alone, and an error of 10 kJ/mol changes one 8-fold at 300 °C. The shared entropies' error can be tenfold too, and isn't in the spread."}, "check_against_measurements": "A check on 9 measured activation energies (of β-hydride elimination from alkyls of B, Al and Ga, and of the decay of SiH4, Si2H6 and GeH4) missed its marks, as only 5 gave a saddle in PBE0. With ωB97M-V added for such saddles, 9 of the same cases give one, and ωB97M-V is off by a mean of 10 kJ/mol (6.3%), and most on Si2H6, whose saddle lies under its products. Its changes between like molecules are 83% off, and too few are clear for a verdict. On 36 measured main-group bond enthalpies (nearly all to H, halogens or alkyls, and none of them to Ga or In), ωB97M-V is off by a mean of 10 kJ/mol (3.1%), and passes the marks that were set beforehand. Bonds like this one missed the check: ωB97M-V puts the first bonds of ZnEt2, CdMe2 and HgMe2 15 to 26% over their measured values, and CCSD(T) is high too. Those had too few cases like this molecule's fastest channel to check it. Against 5 measured rates of silanes' and aluminium alkyls' eliminations at high pressure, the rates were off by a mean factor of 18.1 in ωB97M-V, 19.8 in PBE0-D3(BJ) and 86.0 in r²SCAN-D4. As free-energy barriers, in ωB97M-V, 8 differences between them of over 0.2 eV (0.68 on average) were 29% off, and 100% had the right sign. So ωB97M-V missed our pass mark (tenfold, with differences under 50% off and 85% right in sign). No transition metal's rate was checked, nor the slowing at low pressure.", "searched": {"starts_of_the_molecule": 36, "channels_ranked_by_the_learned_potential": 22, "saddles_sought": 6, "saddles_that_it_found": 4}, "doubts": ["Some of these results are doubtful; see the notes after them."], "channels": [{"reaction": "Zn(iPr-amd)(C2H5) → ZnH(iPr-amd) + C2H4", "how": "H moves from C to Zn through a ring of 4 atoms, and the bond between that Zn and C breaks", "products_less_the_molecule": {"enthalpy_at_298_K_kJ_per_mol": {"ωB97M-V": 97.4, "PBE0-D3(BJ)": 112.8, "r²SCAN-D4": 103.6, "ωB97M(2)": 101.1}, "agreement": "They agree on its sign, and span 15 kJ/mol, or 16% of ωB97M-V's.", "the_same_in_plane_waves": {"rev-vdW-DF2": 94.3, "r²SCAN+rVV10": 105.6, "optB88-vdW": 93.2, "RPBE": 78.3}, "PBE0-D3(BJ)_entropy_at_298_K_and_1_bar_J_per_mol_K": 146}, "saddle": {"notes": "It's the lowest of 40 tries with the learned potential, refined in PBE0-D3(BJ). Only the potential's own saddle, which lies close by, was followed downhill to both sides.", "over_the_molecule": {"enthalpy_at_298_K_kJ_per_mol": {"ωB97M-V": 190.3, "PBE0-D3(BJ)": 187.1, "r²SCAN-D4": 172.8, "ωB97M(2)": 191.4}, "agreement": "They agree on its sign, and span 19 kJ/mol, or 10% of ωB97M-V's.", "the_same_in_plane_waves": {"rev-vdW-DF2": 173.7, "r²SCAN+rVV10": 172.2, "optB88-vdW": 176.3, "RPBE": 184.9}, "PBE0-D3(BJ)_entropy_at_298_K_and_1_bar_J_per_mol_K": -16}, "in_PBE0-D3(BJ)": {"imaginary_wavenumber_cm⁻¹": 787, "breaking": [{"bond": "C–H", "length_Å": 1.663, "PBE0_order": 0.44}, {"bond": "Zn–C", "length_Å": 2.107, "PBE0_order": 0.18}], "forming": [{"bond": "Zn–H", "length_Å": 1.666, "PBE0_order": 0.15}], "atoms_Å": "Zn 0.000 0.000 0.000; C 1.936 0.827 -0.079; H 2.178 1.027 -1.114; H 1.985 1.658 0.611; C 2.056 -0.493 0.418; H 0.675 -1.402 0.593; H 2.262 -0.651 1.469; H 2.456 -1.271 -0.221; C -3.653 1.107 -0.849; H -4.222 0.265 -1.244; H -3.631 1.878 -1.622; H -4.177 1.504 0.016; C -2.259 0.683 -0.509; N -1.453 0.093 -1.376; C -1.845 -0.361 -2.683; H -2.651 0.276 -3.071; C -0.661 -0.236 -3.627; H -0.920 -0.568 -4.634; H 0.168 -0.853 -3.268; H -0.315 0.798 -3.677; C -2.354 -1.799 -2.640; H -2.647 -2.147 -3.633; H -3.215 -1.891 -1.975; H -1.569 -2.457 -2.259; N -1.688 0.853 0.672; C -2.235 1.610 1.767; H -3.313 1.415 1.858; C -2.035 3.109 1.568; H -0.969 3.331 1.476; H -2.436 3.678 2.410; H -2.528 3.453 0.657; C -1.579 1.143 3.055; H -1.979 1.678 3.918; H -0.501 1.324 3.012; H -1.736 0.074 3.201"}}, "forward_rate_at_300_°C": {"log10_per_s_in_100_Pa_of_N2": {"ωB97M-V": -5.0, "PBE0-D3(BJ)": -4.7, "r²SCAN-D4": -3.4, "ωB97M(2)": -5.1}, "in_ωB97M-V": {"at_high_pressure": {"log10_per_s": -5.0, "Arrhenius_energy_kJ_per_mol": 197, "log10_of_the_prefactor_per_s": 13.0}, "log10_of_the_share_of_10_Pa_of_this_reactant_that_this_step_alone_would_split_at_equilibrium": 0.0}}}, {"reaction": "Zn(iPr-amd)(C2H5) → Zn(iPr-amd) + C2H5", "how": "a ligand leaves the metal", "products_less_the_molecule": {"enthalpy_at_298_K_kJ_per_mol": {"ωB97M-V": 287.3, "PBE0-D3(BJ)": 273.4, "r²SCAN-D4": 260.5, "ωB97M(2)": 289.4}, "agreement": "They agree on its sign, and span 29 kJ/mol, or 10% of ωB97M-V's.", "the_same_in_plane_waves": {"rev-vdW-DF2": 270.0, "r²SCAN+rVV10": 261.4, "optB88-vdW": 267.7, "RPBE": 242.1}, "PBE0-D3(BJ)_entropy_at_298_K_and_1_bar_J_per_mol_K": 182}, "ceiling_on_the_forward_rate_at_300_°C": {"log10_per_s_in_100_Pa_of_N2": {"ωB97M-V": -6.5, "PBE0-D3(BJ)": -5.3, "r²SCAN-D4": -4.1, "ωB97M(2)": -6.7}, "in_ωB97M-V": {"at_high_pressure": {"log10_per_s": -6.5, "Arrhenius_energy_kJ_per_mol": 289, "log10_of_the_prefactor_per_s": 19.8}, "log10_of_the_share_of_10_Pa_of_this_reactant_that_this_step_alone_would_split_at_equilibrium": -6.2}}}, {"reaction": "Zn(iPr-amd)(C2H5) → Zn(C2H5) + iPr-amd", "how": "a ligand leaves the metal", "products_less_the_molecule": {"enthalpy_at_298_K_kJ_per_mol": {"ωB97M-V": 359.9, "PBE0-D3(BJ)": 344.7, "r²SCAN-D4": 338.4, "ωB97M(2)": 372.5}, "agreement": "They agree on its sign, and span 34 kJ/mol, or 9% of ωB97M-V's.", "the_same_in_plane_waves": {"rev-vdW-DF2": 324.1, "r²SCAN+rVV10": 340.8, "optB88-vdW": 321.2, "RPBE": 279.3}, "PBE0-D3(BJ)_entropy_at_298_K_and_1_bar_J_per_mol_K": 191}, "ceiling_on_the_forward_rate_at_300_°C": {"log10_per_s_in_100_Pa_of_N2": {"ωB97M-V": -12.7, "PBE0-D3(BJ)": -11.3, "r²SCAN-D4": -10.7, "ωB97M(2)": -13.8}, "in_ωB97M-V": {"at_high_pressure": {"log10_per_s": -12.7, "Arrhenius_energy_kJ_per_mol": 364, "log10_of_the_prefactor_per_s": 20.5}, "log10_of_the_share_of_10_Pa_of_this_reactant_that_this_step_alone_would_split_at_equilibrium": -9.2}}}, {"reaction": "Zn(iPr-amd)(C2H5) → Zn(CH3CH(CH3)NC(CH3)NH)(C2H5) + CH3CHCH2", "how": "an elimination", "products_less_the_molecule": {"enthalpy_at_298_K_kJ_per_mol": {"ωB97M-V": 74.3, "PBE0-D3(BJ)": 85.1, "r²SCAN-D4": 78.2, "ωB97M(2)": 79.4}, "agreement": "They agree on its sign, and span 11 kJ/mol, or 15% of ωB97M-V's.", "the_same_in_plane_waves": {"rev-vdW-DF2": 74.8, "r²SCAN+rVV10": 81.5, "optB88-vdW": 73.5, "RPBE": 33.3}, "PBE0-D3(BJ)_entropy_at_298_K_and_1_bar_J_per_mol_K": 188}, "saddle": "In 24 tries the learned potential found no saddle that joins these, which doesn't show that there is none. It has no rate."}, {"reaction": "Zn(iPr-amd)(C2H5) → Zn(C2H4) + HiPr-amd", "how": "H moves from C to N, in a form in which a ligand has partly or wholly let go of the metal", "no_result": "No intact minimum of Zn(C2H4) was found: in PBE0-D3(BJ) it rearranged as it relaxed, with 1 Zn–C bond broken.", "saddle": {"notes": "It's the lowest of 32 tries with the learned potential, refined in ωB97M-V. Only the potential's own saddle, which lies close by, was followed downhill to both sides. At the saddle these bonds of the molecule are already open: Zn–N (2.92 Å). So it may join an isomer of the molecule to a complex of the products. The opening's own barrier wasn't calculated, which makes the rate a ceiling for this route, and another molecule's saddle may be of another kind. PBE0-D3(BJ) gave no saddle, so for this barrier the molecule's structure and vibrations are ωB97M-V's too.", "over_the_molecule": {"enthalpy_at_298_K_kJ_per_mol": {"ωB97M-V": 231.0, "PBE0-D3(BJ)": 216.7, "r²SCAN-D4": 208.5, "ωB97M(2)": 232.5}, "agreement": "They agree on its sign, and span 24 kJ/mol, or 10% of ωB97M-V's.", "the_same_in_plane_waves": {"rev-vdW-DF2": 200.3, "r²SCAN+rVV10": 206.9, "optB88-vdW": 206.0, "RPBE": 217.4}, "ωB97M-V_entropy_at_298_K_and_1_bar_J_per_mol_K": -29}, "in_ωB97M-V": {"imaginary_wavenumber_cm⁻¹": 447, "breaking": [{"bond": "C–H", "length_Å": 1.712, "PBE0_order": 0.36}, {"bond": "Zn–N", "length_Å": 2.923, "PBE0_order": 0.04}], "forming": [{"bond": "N–H", "length_Å": 1.157, "PBE0_order": 0.54}], "atoms_Å": "Zn 0.000 0.000 0.000; C 1.694 -0.311 0.789; H 2.031 -1.340 0.855; H 2.516 0.327 0.480; C 0.849 0.201 1.991; H 0.806 -0.539 2.795; H -0.822 0.570 1.992; H 1.250 1.135 2.395; C -4.009 1.131 0.722; H -4.537 0.354 0.174; H -4.130 2.066 0.174; H -4.476 1.246 1.693; C -2.546 0.792 0.845; N -1.835 0.473 -0.238; C -2.472 0.378 -1.556; H -3.372 0.993 -1.573; C -1.534 0.927 -2.623; H -2.014 0.900 -3.602; H -0.622 0.329 -2.679; H -1.253 1.956 -2.402; C -2.858 -1.066 -1.860; H -3.339 -1.146 -2.835; H -3.539 -1.461 -1.105; H -1.965 -1.694 -1.866; N -1.954 0.806 2.018; C -2.543 1.231 3.281; H -3.547 0.810 3.380; C -2.626 2.753 3.369; H -1.626 3.181 3.284; H -3.054 3.062 4.323; H -3.240 3.168 2.569; C -1.691 0.666 4.411; H -2.111 0.948 5.375; H -0.673 1.052 4.350; H -1.641 -0.420 4.354"}}}], "these_channels_together": {"conditions": "10 Pa of the vapour in 100 Pa of N2. In ωB97M-V at 300 °C the fastest is Zn(iPr-amd)(C2H5) → ZnH(iPr-amd) + C2H4, which has the rate of its saddle. It's for single molecules, with no oligomer counted.", "fastest_of_them_at_300_°C": "the same in every method", "log10_of_the_forward_rate_per_s": {"100 °C": {"ωB97M-V": -14.5, "PBE0-D3(BJ)": -14.1, "r²SCAN-D4": -12.1, "ωB97M(2)": -14.7}, "200 °C": {"ωB97M-V": -8.8, "PBE0-D3(BJ)": -8.4, "r²SCAN-D4": -6.8, "ωB97M(2)": -8.9}, "300 °C": {"ωB97M-V": -5.0, "PBE0-D3(BJ)": -4.6, "r²SCAN-D4": -3.3, "ωB97M(2)": -5.1}, "400 °C": {"ωB97M-V": -2.1, "PBE0-D3(BJ)": -1.4, "r²SCAN-D4": -0.4, "ωB97M(2)": -2.2}}, "spread_across_methods_in_powers_of_ten": {"100 °C": 2.6, "200 °C": 2.1, "300 °C": 1.8, "400 °C": 1.8}, "°C_at_which_the_forward_rate_reaches_0.01_per_s": {"ωB97M-V": 405, "PBE0-D3(BJ)": 380, "r²SCAN-D4": 340, "ωB97M(2)": 410}, "°C_at_which_Zn(iPr-amd)(C2H5) → ZnH(iPr-amd) + C2H4_alone_would_split_1%_of_10_Pa_of_its_reactant_at_equilibrium": {"ωB97M-V": 50, "PBE0-D3(BJ)": 100, "r²SCAN-D4": 70, "ωB97M(2)": 65}}, "species": [{"species": "Zn(iPr-amd)(C2H5)", "spin_in_ωB97M-V": "singlet", "in_PBE0-D3(BJ)": {"ligands": [{"ligand": "C2H5", "count": 1, "distances_Å": {"Zn–C": [1.945]}, "summed_bond_order": 0.61, "intrinsic_charge_e": -0.56}, {"ligand": "iPr-amd", "count": 1, "distances_Å": {"Zn–N": [2.012, 2.045]}, "summed_bond_order": 0.46, "intrinsic_charge_e": -0.71}], "centre's_charge_e": {"intrinsic": 1.27, "Bader": 0.99}, "dipole_moment_D": 2.68, "highest_filled_level_eV": -5.72, "orbital_gap_eV": 5.41, "zero_point_energy_kJ_per_mol": 809.0, "entropy_at_298_K_J_per_mol_K": 576, "atoms_Å": "Zn 0.000 0.000 0.000; C 1.891 -0.384 0.241; H 2.079 -1.406 -0.105; H 2.460 0.260 -0.437; C 2.398 -0.217 1.672; H 1.868 -0.870 2.370; H 2.262 0.805 2.034; H 3.465 -0.449 1.764; C -3.838 0.830 -0.292; H -4.354 0.035 -0.830; H -3.963 1.748 -0.870; H -4.317 0.967 0.675; C -2.382 0.512 -0.154; N -1.614 0.192 -1.186; C -2.095 -0.010 -2.529; H -2.987 0.607 -2.701; C -1.027 0.438 -3.512; H -1.354 0.295 -4.544; H -0.113 -0.143 -3.362; H -0.784 1.491 -3.367; C -2.473 -1.468 -2.768; H -2.842 -1.622 -3.785; H -3.246 -1.794 -2.070; H -1.599 -2.107 -2.620; N -1.713 0.524 0.985; C -2.239 0.950 2.257; H -3.276 0.604 2.372; C -2.228 2.469 2.387; H -1.206 2.843 2.286; H -2.616 2.787 3.358; H -2.833 2.936 1.607; C -1.419 0.307 3.363; H -1.792 0.596 4.347; H -0.375 0.620 3.287; H -1.451 -0.781 3.284"}}, {"species": "Zn(iPr-amd)", "spin_in_ωB97M-V": "doublet", "in_PBE0-D3(BJ)": {"ligands": [{"ligand": "iPr-amd", "count": 1, "distances_Å": {"Zn–N": [2.052, 2.059]}, "summed_bond_order": 0.52, "intrinsic_charge_e": -0.75}], "centre's_charge_e": {"intrinsic": 0.75, "Bader": 0.56}, "atoms_Å": "Zn 0.000 0.000 0.000; C 2.238 2.668 -1.876; H 3.276 2.327 -1.884; H 2.203 3.647 -1.405; H 1.919 2.765 -2.913; C 1.382 1.669 -1.156; N 0.756 1.915 -0.017; C 0.899 3.108 0.776; H 0.940 3.991 0.122; C -0.329 3.256 1.658; H -1.236 3.308 1.054; H -0.265 4.158 2.269; H -0.417 2.396 2.326; C 2.171 3.077 1.615; H 3.057 2.994 0.983; H 2.267 3.981 2.222; H 2.153 2.214 2.284; N 1.191 0.442 -1.611; C 1.653 -0.039 -2.887; H 2.565 0.498 -3.180; C 2.003 -1.513 -2.766; H 2.354 -1.913 -3.718; H 2.780 -1.665 -2.015; H 1.122 -2.082 -2.459; C 0.604 0.181 -3.972; H -0.313 -0.355 -3.716; H 0.954 -0.180 -4.942; H 0.354 1.239 -4.071"}}, {"species": "C2H5", "spin_in_ωB97M-V": "doublet", "in_PBE0-D3(BJ)": {"bond_lengths_Å": {"C–H": [1.08, 1.09, 1.1], "C–C": [1.48]}, "atoms_Å": "C 0.000 0.000 0.000; H -0.534 0.409 0.847; H -0.582 -0.301 -0.861; C 1.445 -0.302 0.085; H 1.968 0.394 0.744; H 1.925 -0.270 -0.895; H 1.629 -1.309 0.488"}}, {"species": "Zn(C2H5)", "spin_in_ωB97M-V": "doublet", "in_PBE0-D3(BJ)": {"ligands": [{"ligand": "C2H5", "count": 1, "distances_Å": {"Zn–C": [2.042]}, "summed_bond_order": 0.61, "intrinsic_charge_e": -0.51}], "centre's_charge_e": {"intrinsic": 0.52, "Bader": 0.28}, "atoms_Å": "Zn 0.000 0.000 0.000; C -0.171 -2.029 -0.160; H -1.070 -2.187 -0.761; H -0.374 -2.373 0.857; C 1.054 -2.689 -0.763; H 1.260 -2.327 -1.773; H 0.928 -3.775 -0.834; H 1.951 -2.511 -0.166"}}, {"species": "iPr-amd", "spin_in_ωB97M-V": "doublet", "in_PBE0-D3(BJ)": {"bond_lengths_Å": {"C–H": [1.09, 1.1], "C–C": [1.51, 1.52, 1.53], "C–N": [1.32, 1.33, 1.44]}, "atoms_Å": "C 0.000 0.000 0.000; H 1.055 0.086 0.268; H -0.540 -0.434 0.837; H -0.375 1.010 -0.178; C -0.184 -0.879 -1.209; N 0.316 -0.614 -2.399; C 1.020 0.620 -2.627; H 1.411 1.052 -1.697; C 0.039 1.618 -3.239; H 0.549 2.557 -3.464; H -0.374 1.214 -4.165; H -0.789 1.828 -2.560; C 2.184 0.353 -3.568; H 2.729 1.276 -3.774; H 1.819 -0.057 -4.511; H 2.878 -0.367 -3.132; N -0.921 -1.972 -1.010; C -1.148 -2.871 -2.114; H -0.371 -2.765 -2.876; C -1.168 -4.294 -1.579; H -1.952 -4.409 -0.828; H -1.352 -5.001 -2.390; H -0.214 -4.548 -1.114; C -2.487 -2.502 -2.749; H -3.285 -2.529 -2.004; H -2.443 -1.500 -3.177; H -2.729 -3.211 -3.543"}}, {"species": "ZnH(iPr-amd)", "spin_in_ωB97M-V": "singlet", "in_PBE0-D3(BJ)": {"ligands": [{"ligand": "iPr-amd", "count": 1, "distances_Å": {"Zn–N": [2.016, 2.023]}, "summed_bond_order": 0.44, "intrinsic_charge_e": -0.71}, {"ligand": "H", "count": 1, "distances_Å": {"Zn–H": [1.524]}, "summed_bond_order": 0.62, "intrinsic_charge_e": -0.49}], "centre's_charge_e": {"intrinsic": 1.21, "Bader": 0.94}, "atoms_Å": "Zn 0.000 0.000 0.000; C 0.233 1.177 3.740; H -0.387 0.528 4.362; H -0.152 2.191 3.844; H 1.250 1.147 4.124; C 0.161 0.731 2.314; N -0.945 0.803 1.590; C -2.173 1.412 2.034; H -2.254 1.329 3.126; C -2.220 2.891 1.665; H -2.156 3.006 0.580; H -1.383 3.435 2.107; H -3.149 3.355 2.005; C -3.348 0.666 1.424; H -3.334 -0.384 1.719; H -4.298 1.104 1.736; H -3.294 0.711 0.333; N 1.174 0.218 1.634; C 2.471 -0.094 2.180; H 2.787 0.699 2.872; C 2.457 -1.415 2.942; H 1.749 -1.383 3.773; H 3.445 -1.649 3.345; H 2.156 -2.226 2.276; C 3.479 -0.136 1.045; H 4.480 -0.358 1.418; H 3.508 0.820 0.519; H 3.203 -0.910 0.324; H -0.091 -0.463 -1.449"}}, {"species": "C2H4", "spin_in_ωB97M-V": "singlet", "in_PBE0-D3(BJ)": {"bond_lengths_Å": {"C–H": [1.08], "C–C": [1.32]}, "atoms_Å": "C 0.000 0.000 0.000; H 0.339 -0.491 0.905; H 0.673 0.726 -0.442; C -1.177 -0.274 -0.539; H -1.516 0.216 -1.444; H -1.849 -1.000 -0.097"}}, {"species": "HiPr-amd", "spin_in_ωB97M-V": "singlet", "in_PBE0-D3(BJ)": {"bond_lengths_Å": {"C–H": [1.09, 1.1], "C–C": [1.51, 1.52], "C–N": [1.27, 1.37, 1.44, 1.45], "N–H": [1.0]}, "atoms_Å": "C 0.000 0.000 0.000; H 0.179 0.981 0.442; H 0.962 -0.398 -0.322; H -0.626 0.140 -0.881; C -0.652 -0.920 1.001; N -0.137 -1.337 2.089; C 1.188 -0.924 2.482; H 1.552 -0.069 1.894; C 1.157 -0.497 3.942; H 0.810 -1.326 4.563; H 2.150 -0.196 4.284; H 0.472 0.340 4.085; C 2.158 -2.080 2.277; H 1.823 -2.950 2.847; H 3.165 -1.814 2.607; H 2.205 -2.369 1.225; N -1.928 -1.284 0.675; H -2.229 -1.113 -0.267; C -2.686 -2.246 1.447; H -2.496 -2.004 2.495; C -2.218 -3.673 1.198; H -1.152 -3.757 1.411; H -2.754 -4.374 1.841; H -2.396 -3.961 0.159; C -4.162 -2.072 1.143; H -4.369 -2.273 0.087; H -4.494 -1.058 1.370; H -4.759 -2.771 1.730"}}, {"species": "Zn(CH3CH(CH3)NC(CH3)NH)(C2H5)", "spin_in_ωB97M-V": "singlet", "in_PBE0-D3(BJ)": {"ligands": [{"ligand": "C2H5", "count": 1, "distances_Å": {"Zn–C": [1.944]}, "summed_bond_order": 0.62, "intrinsic_charge_e": -0.55}, {"ligand": "CH3CH(CH3)NC(CH3)NH", "count": 1, "distances_Å": {"Zn–N": [2.008, 2.054]}, "summed_bond_order": 0.45, "intrinsic_charge_e": -0.72}], "centre's_charge_e": {"intrinsic": 1.28, "Bader": 1.0}, "atoms_Å": "Zn 0.000 0.000 0.000; C -0.054 1.054 -1.633; H 0.405 2.026 -1.429; H -1.100 1.271 -1.871; C 0.629 0.391 -2.827; H 0.168 -0.567 -3.078; H 1.686 0.190 -2.631; H 0.585 1.013 -3.728; C 0.286 -2.328 3.164; H 1.330 -2.493 3.434; H -0.226 -1.872 4.009; H -0.160 -3.305 2.972; C 0.189 -1.461 1.947; N -0.443 -0.295 1.936; H -0.896 0.001 2.784; N 0.708 -1.765 0.777; C 1.511 -2.932 0.517; H 1.285 -3.712 1.256; C 2.996 -2.602 0.616; H 3.255 -1.831 -0.114; H 3.612 -3.482 0.418; H 3.248 -2.222 1.608; C 1.170 -3.479 -0.860; H 1.370 -2.722 -1.622; H 0.113 -3.746 -0.919; H 1.766 -4.364 -1.091"}}, {"species": "CH3CHCH2", "spin_in_ωB97M-V": "singlet", "in_PBE0-D3(BJ)": {"bond_lengths_Å": {"C–H": [1.08, 1.09], "C–C": [1.32, 1.49]}, "atoms_Å": "C 0.000 0.000 0.000; H 0.525 0.502 0.806; H -0.525 0.626 -0.711; C 0.003 -1.321 -0.107; H -0.538 -1.779 -0.932; C 0.697 -2.253 0.824; H 1.432 -2.864 0.292; H 1.212 -1.713 1.619; H -0.012 -2.948 1.284"}}], "relaxed_again_in_plane_waves": {"method": "From the same search, relaxed in rev-vdW-DF2 with the spin held, and with vibrations by finite differences. Its entropy is harmonic, at 1 bar, with softer modes raised to 50 cm⁻¹.", "species": [{"species": "Zn(iPr-amd)(C2H5)", "in_rev-vdW-DF2": {"spin": "singlet", "entropy_at_298_K_J_per_mol_K": 604, "wavenumbers_cm⁻¹_(imaginary_as_negative)": "20 33 42 48 54 84 89 91 98 113 150 220 226 228 233 246 260 273 277 317 356 382 430 446 449 526 549 552 609 616 799 811 863 897 898 912 914 921 924 940 994 1005 1010 1052 1104 1110 1126 1150 1158 1168 1214 1219 1296 1298 1307 1314 1342 1343 1348 1362 1364 1364 1409 1416 1427 1431 1431 1434 1438 1444 1445 1449 1453 1454 1457 1468 1508 2859 2877 2915 2926 2932 2932 2939 2941 2957 2957 2968 2991 3000 3000 3007 3007 3007 3010 3012 3019 3020 3052"}}]}, "notes_on_the_results": {"doubts": ["The total lacks Zn(iPr-amd)(C2H5) → Zn(CH3CH(CH3)NC(CH3)NH)(C2H5) + CH3CHCH2, which has no rate but may be faster."]}, "run_times": ["search over shapes, conformers and spins, with the learned potential OrbMol-v2, 6 runs (26 to 35 atoms): 88 to 352 s each on 16 vCPUs (AMD EPYC, Intel Xeon).", "rev-vdW-DF2 relaxations and vibrations in plane waves, in the DFT code (35 atoms): 10,682 s on 16 vCPUs (Intel Xeon).", "single points in four functionals in plane waves, in the DFT code, 9 runs (26 to 35 atoms): 100 to 430 s each on 16 vCPUs (AMD EPYC, Intel Xeon).", "PBE0-D3(BJ) relaxations and vibrations, in the DFT code, 5 runs (26 to 35 atoms): 67 to 1,317 s each on 16 vCPUs (AMD EPYC, Intel Xeon).", "single points in four functionals, with PBE0's charges and bond orders, in the DFT code, 8 runs (26 to 35 atoms): 74 to 588 s each on 16 vCPUs (AMD EPYC, Intel Xeon).", "survey of the ways to fall apart, with the learned potential OrbMol-v2 (35 atoms): 156 s on 16 vCPUs (AMD EPYC).", "CCSD(T), not tried on CPUs once it had given no value on a GPU, 7 runs: 3 to 4 s each on 4 vCPUs (Intel Xeon).", "search over shapes, conformers and spins, with the learned potential OrbMol-v2, 5 runs (6 to 9 atoms): 13 to 23 s each on 4 vCPUs (AMD EPYC, Intel Xeon).", "PBE0-D3(BJ) relaxations and vibrations, in the DFT code, 5 runs (6 to 9 atoms): 11 to 124 s each on 4 vCPUs (AMD EPYC, Intel Xeon).", "single points in four functionals, with PBE0's charges and bond orders, in the DFT code, 4 runs (6 to 9 atoms): 10 to 35 s each on 4 vCPUs (AMD EPYC).", "CCSD(T) in a triple-zeta basis, and MP2 in a quadruple-zeta one, in the DFT code, 2 runs (6 to 7 atoms): 8 to 9 s each on 4 vCPUs (AMD EPYC).", "single points in four functionals in plane waves, in the DFT code, 5 runs (6 to 27 atoms): 59 to 232 s each on 8 vCPUs (AMD EPYC).", "CCSD(T) in a triple-zeta basis, and MP2 in a quadruple-zeta one, in the DFT code, 2 runs (8 to 9 atoms): 7 to 75 s each on 8 vCPUs (AMD EPYC).", "PBE0-D3(BJ) relaxations and vibrations, in the DFT code (27 atoms): 187 s on 8 vCPUs (AMD EPYC).", "single points in four functionals, with PBE0's charges and bond orders, in the DFT code (27 atoms): 127 s on 8 vCPUs (AMD EPYC).", "CCSD(T) in a triple-zeta basis, and MP2 in a quadruple-zeta one, in the DFT code, 2 runs (27 to 28 atoms): 30 to 71 s each on one H200.", "search for a saddle point, with the learned potential OrbMol-v2, 6 runs (35 atoms): 386 to 757 s each on 16 vCPUs (AMD EPYC, Intel Xeon).", "PBE0-D3(BJ) saddle search and vibrations, in the DFT code, 2 runs (35 atoms): 400 to 7,687 s each on 16 vCPUs (Intel Xeon).", "ωB97M-V saddle search, relaxations and vibrations, in the DFT code (35 atoms): 1,131 s on 32 vCPUs (Intel Xeon)."]}